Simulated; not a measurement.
{"formula": "GaP", "space_group": "F-43m", "property": "elastic stiffness", "method": {"name": "r²SCAN, from the stresses under strains of about 1% with the atoms relaxed, at 0 K", "program": "dft", "known_error": "In our tests of r²SCAN on semiconductors and insulators without moments, the bulk modulus was typically 6% from the measured one (167 crystals), and the shear modulus 4%, mostly too high (57)."}, "notes": ["The constants are the independent ones, in Voigt's notation.", "The first three moduli are a polycrystal's, as Hill's means of Reuss's and Voigt's bounds, and they give the sound speeds and the Debye temperature. The hydrostatic bulk modulus is a single crystal's, in the limit of zero pressure. The minimum conductivity is Cahill's estimate of what vibrations alone would carry in the same solid fully disordered, at high temperature, and isn't the crystal's.", "An elastically stable crystal can still have unstable vibrations.", "The remaining notes are on the crystal's structure and ground state.", "The gap in r²SCAN is typically 20 to 30% too narrow, by our tests."], "structure": {"cell": {"a": 5.451}, "sites": [["Ga", "4a", 0, 0, 0], ["P", "4c", 0.25, 0.25, 0.25]], "relaxed_in": "r²SCAN", "starting_structure": "a measured one from the Crystallography Open Database"}, "values": {"bulk_modulus_GPa": 87.8, "shear_modulus_GPa": 57.9, "young_modulus_GPa": 142, "poisson_ratio": 0.23, "elastically_stable": true, "elastic_constants_GPa": {"C11": 142, "C12": 60.5, "C44": 73.2}, "density_g_per_cm3": 4.13, "hydrostatic_bulk_modulus_GPa": 87.8, "bulk_modulus_bounds_GPa": [87.8, 87.8], "shear_modulus_bounds_GPa": [55.6, 60.3], "universal_anisotropy_index": 0.42, "bulk_over_shear_modulus": 1.51, "young_moduli_along_x_y_z_GPa": [106, 106, 106], "linear_compressibilities_along_x_y_z_per_TPa": [3.8, 3.8, 3.8], "longitudinal_sound_speed_km_per_s": 6.32, "transverse_sound_speed_km_per_s": 3.75, "mean_sound_speed_km_per_s": 4.15, "debye_temperature_K": 453, "minimum_lattice_thermal_conductivity_W_per_m_K": 1.0}, "measured": ["The measured bulk modulus is 87.5 GPa, by x-ray diffraction under pressure, on a single crystal (Lavina et al., arXiv:1709.06667, 2017).", "The measured isotropic shear modulus is 55.3 GPa, from ultrasonic velocities (quoted by Toher et al., arXiv:1611.05714, 2016).", "The measured isotropic Poisson's ratio is 0.244, from ultrasonic velocities (quoted by Toher et al., arXiv:1611.05714, 2016).", "The measured hardness is 9.5 GPa, a Vickers hardness (quoted by Mazhnik and Oganov, Journal of Applied Physics, 2019).", "The measured Debye temperature is 444 K, from the low-temperature elastic constants, on a single crystal (Boyle and Sladek, Physical Review B, 1975).", "The measured elastic constants are C₁₁ = 140 GPa, C₁₂ = 62 GPa and C₄₄ = 70 GPa (quoted by Tanner et al., arXiv:1812.04560, 2018).", "Crystals usually soften as they warm, so a modulus that is measured at room temperature tends to lie below the true one at 0 K.", "A hardness depends on the load, and on the sample's defects and grain size.", "Measured: C11 140 GPa.", "Measured: C11 141.2 GPa (cubic ZnS structure).", "Measured: C11 141.2 GPa (zincblende, single crystal, 300 K, n-type, 1-8e16 cm-3).", "Measured: C12 62.53 GPa (single crystal, 300 K).", "Measured: C12 62.03 GPa.", "Measured: C12 62 GPa (cubic).", "Measured: C44 70.47 GPa (single crystal, 300 K).", "Measured: C44 70.33 GPa (single crystal, 300 K).", "Measured: C44 70.47 GPa (zincblende, single crystal, 300 K, n-type, 1-8e16 cm-3).", "Measured: Debye temperature 435 K.", "Measured: Debye temperature 445 K (cubic, 300 K).", "Measured: Debye temperature 450 K (zincblende, 0 K).", "Measured: Poisson's ratio 0.244 (isotropic average of measured elastic constants).", "Measured: Poisson's ratio 0.305 (298 K).", "Measured: Young's modulus 142 GPa.", "Measured: Young's modulus 140 GPa.", "Measured: bulk modulus 87.4 GPa (zincblende, EXAFS).", "Measured: bulk modulus 89 GPa (cubic).", "Measured: bulk modulus 88 GPa (293 K).", "Measured: density 4.138 g/cm³ (cubic, 300 K).", "Measured: density 4.1 g/cm³.", "Measured: density 4138 kg/m³ (zincblende, 298 K).", "Measured: longitudinal speed of sound 6.32 km/s (298 K).", "Measured: shear modulus 56.5 GPa.", "Measured: transverse speed of sound 3.75 km/s."], "ground_state": {"method": "r²SCAN", "program": "dft", "energy_above_hull_meV_per_atom": 0, "magnetic_order": "none"}, "run_times": {"this_property": ["r²SCAN relaxation in a fixed cell for the elastic constants, 2 runs (2 atoms, 432 k-points, 3 steps): 7 s each on 4 vCPUs (Intel Xeon)."]}}